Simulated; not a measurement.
{"formula": "HoRuSi", "space_group": "Pnma", "property": "Mössbauer parameters", "of": {"nucleus": "99Ru"}, "method": {"name": "r²SCAN", "program": "our DFT code", "known_error": "In our tests its isomer shifts missed 11 measured ones by 0.06 mm/s on average, of a range of 1.9."}, "notes": ["The parameters are for atoms at rest. Velocities are for the γ ray of 89.4 keV. The coupling is eQVzz, for the excited level's tabulated quadrupole moment Q of +231 mb (Stone, IAEA, INDC(NDS)-0833, 2021).", "The isomer shift is against Ru metal, from the density at the nucleus by a straight line that is fitted to the measured shifts of 11 sites. Four of those are complex ions, which we calculated in salts of our own choice. We haven't compared this nucleus's calculated couplings with measured ones. Any hyperfine field from the 4f moments of Ho is left out.", "The remaining notes are on the crystal's structure and ground state.", "Ho is calculated as trivalent, with its 4f electrons held in the core, so their moment and levels are left out. Its PAW file is pslibrary's, regenerated with an added f projector that was set by agreement with VASP."], "structure": {"cell": {"a": 6.948, "b": 4.313, "c": 7.024}, "sites": [["Ho", "4c", 0.0151, 0.25, 0.1873], ["Ru", "4c", 0.3472, 0.25, 0.9334], ["Si", "4c", 0.1952, 0.25, 0.6063]], "relaxed_in": "r²SCAN", "starting_structure": "a calculated one from the Materials Project"}, "values": {"sites": {"Ru": {"isomer_shift_mm_per_s": -0.23, "quadrupole_coupling_mm_per_s": 0.52, "Vzz_1e21_V_per_m2": 6.73, "asymmetry": 0.19, "Vzz_axis": "at 19° to its shortest bond (to Si)"}}}, "ground_state": {"method": "r²SCAN", "program": "our DFT code", "energy_above_hull_meV_per_atom": 0, "magnetic_order_without_4f_moments": "none"}, "notes_on_the_results": {"notes": ["By Löwdin's projections, Ru's d orbitals hold 7.52 electrons, and dxy + dx²−y² − (dxz + dyz)/2 − dz² is +0.07, with z along the axis of Vzz. These counts move charge from anions to cations, so they compare only between sites with like neighbours, and to about 0.03 electron. A positive imbalance makes Vzz more positive, but uneven p orbitals, which aren't counted, often outweigh it."]}, "run_times": {"this_property": ["Our DFT code, r²SCAN single point with electric field gradients (12 atoms, 882 k-points): 12 s on 16 vCPUs (AMD EPYC).", "Our DFT code, r²SCAN single point with electric field gradients (12 atoms, 400 k-points): 24 s on 4 vCPUs (AMD EPYC).", "Our DFT code, r²SCAN single point (12 atoms, 400 k-points): 34 s on 4 vCPUs (AMD EPYC).", "Together these used 7.1 vCPU-minutes."]}}